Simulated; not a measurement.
{"formula": "SrCa3Mg8", "space_group": "R3m", "property": "plasma frequency and Fermi velocity", "method": {"name": "r²SCAN", "program": "The DFT code and BoltzTraP2 26.3.1", "known_error": "In our tests on 28 metals, its plasma frequencies missed the measured ones by 13% in the median and were mostly too high, most of all in the magnets Fe and FeSn, at 1.7 and 2.6 times the measured."}, "notes": ["BoltzTraP2 interpolated the bands from 11473 irreducible k-points. The sums over the Fermi surface are at 300 K, without spin–orbit coupling. The plasma frequency is Drude's, unscreened. All electrons are taken to have one mean free path λ, which isn't calculated. Correlations that make electrons heavier are left out."], "values": {"plasma_frequency_eV": 4.61, "rms_fermi_velocity_1e5_m_per_s": 5.79, "resistivity_times_mean_free_path_1e-16_ohm_m2": 14.9, "lowest_plasma_frequency_eV": 4.59, "highest_plasma_frequency_eV": 4.64, "resistivity_times_mean_free_path_along_best_axis_1e-16_ohm_m2": 14.7, "resistivity_times_mean_free_path_along_worst_axis_1e-16_ohm_m2": 14.9}, "structure": {"cell": {"a": 6.272, "c": 30.747}, "sites": [["Sr", "3a", 0, 0, 0], ["Ca", "3a", 0, 0, 0.1258], ["Ca", "3a", 0, 0, 0.4996], ["Ca", "3a", 0, 0, 0.6236], ["Mg", "3a", 0, 0, 0.3121], ["Mg", "3a", 0, 0, 0.8124], ["Mg", "9b", 0.1663, 0.8337, 0.3968], ["Mg", "9b", 0.1674, 0.8326, 0.8946]], "relaxed_in": "r²SCAN", "starting_structure": "a calculated one from the Alexandria database"}, "ground_state": {"method": "r²SCAN", "program": "dft", "energy_above_hull_meV_per_atom": 7, "magnetic_order": "none"}, "notes_on_the_results": {"notes": ["The plasma frequency is 4.59 eV in the ab plane and 4.64 along c, with a root mean square of 4.61. On their own k-mesh, these sums have 0.71 states per eV and atom at the Fermi level.", "The resistivity times λ is 14.9 × 10⁻¹⁶ Ω m² in the ab plane and 14.7 along c, with a harmonic mean of 14.9."]}, "run_times": {"this_property": ["r²SCAN single point with band energies, 19 runs (12 atoms, 196 k-points): from 9 s (bands at 35 k-points) to 2.0 min (bands at 1,912 k-points) on 16 vCPUs (AMD EPYC), summing to 20 min.", "BoltzTraP2, band interpolation and Boltzmann transport, 5 runs (12 atoms): from 4 s (8 bands, 35 irreducible k-points) to 18 s (9 bands, 1,248 irreducible k-points) on 4 vCPUs (AMD EPYC), summing to 44 s.", "BoltzTraP2, band interpolation and Boltzmann transport, 2 runs (12 atoms, 9 bands): 52 s (3,818 irreducible k-points) and 9.4 min (11,473 irreducible k-points) on 32 vCPUs (AMD EPYC).", "Together these used 11 vCPU-hours."]}}